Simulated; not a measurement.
{"formula": "RuIn3", "space_group": "P4_2/mnm", "property": "sound speeds, the Debye temperature, and rough estimates of the thermal conductivity", "method": {"name": "Christoffel's equation for sound, starting from the crystal as relaxed in AM05", "program": "VASP 6.6.1", "run_in": "AM05", "by_quantity": ["Debye temperature, longitudinal speed of sound, transverse speed of sound: AM05, from the elastic constants"], "in_general": "The elastic constants, from strained cells in the ground state's own method, give the speeds and the Debye temperature. Cahill's model gives the conductivity of a glass, and Slack's formula a rough one for the crystal, with no scattering calculated and the anharmonicity guessed from Poisson's ratio. In our test on 51 measured crystals, with r²SCAN's elastic constants, Slack's was typically off by a factor of 2.6, either way. The ground state's own program gives the stresses. Our own scripts fit the elastic constants to them, and apply the published formulas."}, "values": {"longitudinal_sound_speed_of_a_polycrystal_in_km/s": 4.48, "shear_sound_speed_of_a_polycrystal_in_km/s": 2.55, "Debye_mean_of_the_sound_speeds_in_km/s": 2.81, "highest_sound_speed_in_any_direction_in_km/s": 4.71, "lowest_sound_speed_in_any_direction_in_km/s": 2.07, "acoustic_impedance_of_a_polycrystal_in_MRayl": 37.7, "Debye_temperature_from_the_elastic_constants_in_K": 299, "least_lattice_thermal_conductivity_at_300_K_by_Cahill's_model_in_W/(m_K)": 0.64, "lattice_thermal_conductivity_at_300_K_by_Slack's_formula_in_W/(m_K)": 5.8}, "structure": {"cell": {"a": 6.976, "c": 7.231}, "sites": [["Ru", "4f", 0.1535, 0.1535, 0], ["In", "4c", 0, 0.5, 0], ["In", "8j", 0.3434, 0.3434, 0.2626]], "relaxed_in": "AM05", "starting_structure": "a calculated one from the Materials Project"}, "notes_on_the_results": {"notes": ["Sound, from the elastic constants by VASP's AM05: in a polycrystal 4.48 km/s lengthwise and 2.55 in shear, from a bulk modulus of 95.9 GPa, a shear modulus of 54.6 GPa and a density of 8.41 g/cm³. Its acoustic impedance is 37.7 MRayl.", "The three waves' speeds in km/s are 4.48, 2.85 and 2.75 along a; 3.81, 2.85 and 2.85 along c. Over all directions they range from 2.07 to 4.71.", "Debye temperature: 299 K, from a mean speed of 2.81 km/s, which is over the single crystal's directions and weights the slowest waves most.", "Cahill's model gives 0.64 W/(m K) at 300 K for the conductivity that its lattice would have as a glass, which is roughly the least that it could have.", "Slack's formula gives 5.8 W/(m K) at 300 K, for 16 atoms in the primitive cell and a Grüneisen parameter of 1.55, which is only guessed from Poisson's ratio, 0.26. No scattering of phonons was calculated."]}, "run_times": {"this_calculation": ["The learned potential PET-OMat, finite-difference Hessian to precondition DFT's relaxation, 4 runs (16 atoms): 7 to 8 s each on 4 vCPUs (AMD EPYC), summing to 30 s.", "VASP, AM05 relaxation in a fixed cell for the elastic constants, 4 runs (16 atoms, 648 k-points): from 25 min (3 steps) to 80 min (9 steps) on 32 vCPUs, summing to 3.6 h.", "Together these used 114 vCPU-hours."]}}